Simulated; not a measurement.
{"material": "amorphous SiO₂/largely crystalline HfO₂ with an oxide layer of In", "family": "dipole layers between amorphous silica and largely crystalline hafnia", "design": {"dopant": "In", "codopant": null, "share": 50}, "added_cations_1e14_per_cm2": {"In": 7.26}, "method": "Learned potentials made this structure. NEP89 quenched the two films, and PET-MAD relaxed them, and then, with every mass set to 25 u, melted the middle of the stack at 5000 K, held it at 3200 K for 4.5 ps, cooled it to 1400 K in 9 ps and then to 100 K, and relaxed it. r²SCAN at 500 eV (PAW, Γ point, dipole correction) then relaxed it for up to 12 steps, towards 0.12 eV/Å. Atoms tagged 0 stayed where the potentials put them, and those tagged 2 moved as one body. The undoped stacks' and crystalline oxides' values were calculated beforehand in the DFT code, with the same PAW files. A threshold shift is the vacuum step of a blank, which is the same stack with a layer of HfO₂, less this stack's.", "check_against_measurements": "This method missed its check: for six elements, differences between mean shifts were 0.32 V off, where 0.25 was allowed and predicting no change gives 0.44. That supports a large change's direction, and not its size. The other quantities are unchecked. No measured shift was compared for In.", "limits": "There is no silicon channel, gate metal or fixed charge, and the layer was put at the interface by hand. The potentials have no explicit long-range electrostatics. PET-MAD's energies favour large dipoles more than r²SCAN's do, so it probably exaggerates differences between layers. The slab's free faces can set its gap. The melt's height is fixed by an assumed volume for each oxide, which the added thickness mostly repeats.", "note": "This is one small glass. Its step scatters from glass to glass by 0.6 to 1.2 V, depending on the layer, so only the mean of many is a prediction. A state's shares are as the DFT code divides it among the atoms, and another division would give other shares.", "zero_of_the_shifts": "The blank only adds HfO₂ to HfO₂, which should shift nothing, yet its vacuum step lies 0.26 ± 0.05 V from that of the stack with no layer, for an unknown cause. So the zero of these shifts is unsure by about that much, and those from the blank were mostly more negative than the measured ones. This layer's mean shift is negative from the blank and positive from the stack with no layer, so the calculation doesn't show which way it moves a threshold.", "threshold_shift_of_all_cells_V": {"mean": -0.026, "standard_error": 0.066, "cells": 124, "mean_from_the_stack_with_no_layer": 0.25}, "r2SCAN": {"vacuum_step_hafnia_less_silica_eV": -1.883, "slab_gap_eV": 2.995, "highest_filled_state_shares": {"Si": 0.03, "O": 0.95, "Hf": 0.01, "In": 0.01}, "lowest_empty_state_shares": {"Si": 0.04, "O": 0.52, "Hf": 0.04, "In": 0.4}, "threshold_shift_V": 0.921, "largest_force_left_eV_per_angstrom": 0.059, "dopants": {"In": {"effective_coordination_number": 5.0, "oxygen_bond_angstrom": 2.155, "share_of_its_oxygens_on_Si": 0.52, "share_of_its_oxygens_on_Hf": 0.48}}, "Si_O_Si_bridges": 41, "oxygens_on_one_Si": 14, "O_O_bonds": 0}, "structure_from_the_learned_potentials": {"cell_angstrom": [10.5, 10.5, 29.0], "elements": "Si O Si O O Si Si O Si O O O O Si O Si O O O O Si O Si O O Si Si Si O O O O Si O O Si O O O Si O O O Si O Si O O O O O O O Si Si O O O O O O O Si Si Si O Si O O Si O O Hf Hf Hf Hf Hf O O O Hf Hf O Hf Hf O O O O O O Hf O O O O O O Hf Hf O Hf O O O O O O Hf O O O Hf O Hf O Hf Hf O O O O O Hf O Hf O O O O O Hf Hf O Hf Hf O O O O O O O O O In O O O In O O In O In O O In O O In In In O", "tags": "11110010100100000000010111100001010100101010001010110011000111111111001122212222211122112112121211111212111212122212112122121212122112212111212211111111111111111111", "positions_angstrom": [[7.908, 5.166, 8.983], [4.002, 1.888, 9.952], [9.041, 10.005, 11.289], [8.487, 6.606, 15.107], [0.617, 8.298, 5.892], [5.634, 7.336, 8.572], [4.231, 6.948, 15.505], [6.863, 6.361, 9.022], [3.764, 1.425, 14.045], [8.092, 10.269, 7.968], [0.619, 5.64, 6.027], [4.925, 7.973, 9.846], [3.835, 1.949, 5.402], [0.667, 4.243, 6.858], [4.625, 6.351, 7.746], [8.202, 0.136, 6.374], [4.425, 3.103, 7.643], [7.179, 9.641, 5.562], [0.771, 4.534, 8.456], [8.822, 2.155, 8.602], [4.677, 1.736, 8.481], [8.082, 4.422, 10.427], [8.435, 2.931, 7.235], [2.314, 8.724, 9.756], [7.77, 5.872, 12.638], [3.511, 6.249, 12.818], [3.233, 0.946, 11.017], [1.352, 7.004, 6.488], [7.817, 1.752, 6.251], [5.42, 7.312, 5.4], [9.778, 3.491, 6.535], [8.202, 8.755, 11.798], [3.579, 0.453, 6.044], [7.877, 3.244, 12.88], [2.006, 3.444, 6.425], [3.657, 8.553, 10.633], [9.753, 10.49, 5.893], [1.272, 7.04, 8.121], [3.354, 7.503, 11.809], [5.799, 8.831, 5.966], [4.011, 10.024, 11.203], [2.869, 7.014, 5.939], [3.22, 1.606, 12.507], [7.788, 0.97, 9.016], [6.238, 1.427, 8.805], [0.658, 9.84, 6.389], [9.283, 6.005, 8.677], [2.009, 0.063, 5.835], [0.707, 6.267, 10.555], [0.725, 9.852, 7.998], [8.045, 0.51, 10.513], [6.963, 4.073, 15.724], [3.978, 0.544, 7.622], [3.627, 3.347, 6.247], [0.731, 5.784, 12.104], [10.278, 9.496, 10.357], [5.976, 8.555, 7.559], [4.214, 4.76, 5.648], [7.401, 4.099, 7.758], [5.676, 7.609, 15.108], [2.81, 2.273, 15.139], [1.775, 0.666, 10.31], [8.429, 4.491, 12.04], [0.372, 6.004, 9.009], [10.121, 0.133, 14.023], [3.116, 7.078, 14.249], [1.146, 9.837, 9.573], [10.07, 4.662, 12.244], [4.566, 9.791, 5.484], [4.319, 6.324, 6.144], [9.647, 0.412, 12.507], [4.912, 5.569, 13.025], [6.625, 4.318, 22.068], [9.212, 2.565, 23.167], [3.962, 9.568, 23.159], [2.328, 4.293, 18.469], [9.214, 9.565, 23.164], [8.065, 0.819, 23.592], [5.216, 6.066, 21.584], [2.494, 6.067, 21.779], [1.378, 4.318, 22.071], [4.882, 6.167, 19.474], [4.063, 10.433, 17.622], [10.261, 9.52, 19.405], [9.211, 6.064, 23.166], [5.256, 4.321, 23.543], [3.809, 8.02, 19.355], [1.036, 4.231, 19.968], [0.006, 7.82, 23.533], [9.106, 0.722, 19.55], [6.316, 9.275, 17.806], [1.378, 7.818, 22.063], [3.365, 5.94, 18.081], [8.064, 4.318, 23.595], [6.323, 0.859, 19.748], [0.005, 4.314, 23.54], [8.684, 2.6, 17.808], [1.076, 0.887, 19.91], [10.108, 6.11, 16.143], [2.187, 7.667, 17.98], [0.885, 5.843, 17.966], [6.627, 7.813, 22.064], [9.634, 1.457, 14.902], [2.491, 2.57, 21.783], [0.271, 4.44, 15.516], [1.368, 9.638, 18.038], [6.369, 4.264, 19.902], [10.467, 2.56, 21.585], [4.974, 2.59, 19.506], [7.746, 6.064, 21.773], [6.317, 7.856, 19.948], [5.213, 2.576, 21.583], [6.629, 0.818, 22.065], [2.491, 9.569, 21.771], [10.119, 6.006, 19.562], [5.254, 0.82, 23.532], [4.994, 9.704, 19.385], [2.432, 0.891, 18.329], [8.065, 7.811, 23.592], [8.929, 9.287, 17.846], [7.741, 2.57, 21.778], [2.815, 7.822, 23.59], [3.507, 2.732, 17.838], [3.962, 2.57, 23.169], [8.821, 6.049, 17.766], [1.376, 0.818, 22.065], [3.628, 8.044, 16.527], [2.815, 0.816, 23.59], [6.922, 0.68, 15.908], [10.464, 9.569, 21.579], [5.256, 7.818, 23.536], [7.605, 7.76, 18.347], [10.069, 2.48, 19.404], [2.814, 4.321, 23.6], [3.964, 6.068, 23.169], [7.49, 4.262, 18.133], [5.214, 9.564, 21.576], [9.03, 7.724, 19.798], [9.652, 9.166, 14.505], [6.014, 2.868, 17.792], [10.471, 6.063, 21.586], [5.172, 2.285, 14.333], [0.005, 0.813, 23.539], [7.738, 9.565, 21.782], [1.002, 7.55, 16.166], [4.809, 3.36, 16.087], [3.733, 0.907, 19.862], [9.012, 4.291, 19.623], [6.293, 6.094, 18.033], [7.706, 0.658, 17.873], [3.806, 4.306, 19.857], [2.228, 5.277, 12.503], [5.277, 9.735, 15.943], [0.399, 7.057, 13.112], [6.563, 5.676, 14.378], [1.072, 7.722, 19.821], [1.003, 2.488, 17.787], [1.476, 8.507, 14.41], [1.248, 0.041, 14.218], [4.026, 10.383, 14.45], [8.818, 7.625, 13.315], [0.802, 2.513, 15.558], [7.461, 2.268, 14.623], [4.434, 5.376, 15.759]]}, "structure_after_r2SCAN": {"cell_angstrom": [10.5, 10.5, 29.0], "elements": "Si O Si O O Si Si O Si O O O O Si O Si O O O O Si O Si O O Si Si Si O O O O Si O O Si O O O Si O O O Si O Si O O O O O O O Si Si O O O O O O O Si Si Si O Si O O Si O O Hf Hf Hf Hf Hf O O O Hf Hf O Hf Hf O O O O O O Hf O O O O O O Hf Hf O Hf O O O O O O Hf O O O Hf O Hf O Hf Hf O O O O O Hf O Hf O O O O O Hf Hf O Hf Hf O O O O O O O O O In O O O In O O In O In O O In O O In In In O", "tags": "11110010100100000000010111100001010100101010001010110011000111111111001122212222211122112112121211111212111212122212112122121212122112212111212211111111111111111111", "positions_angstrom": [[7.887, 5.153, 8.964], [3.98, 1.869, 9.942], [9.015, 9.926, 11.246], [8.201, 6.475, 15.02], [0.617, 8.298, 5.892], [5.634, 7.336, 8.572], [3.966, 6.825, 15.435], [6.863, 6.361, 9.022], [3.575, 1.36, 13.947], [8.092, 10.269, 7.968], [0.619, 5.64, 6.027], [4.927, 7.974, 9.851], [3.835, 1.949, 5.402], [0.667, 4.243, 6.858], [4.625, 6.351, 7.746], [8.202, 0.136, 6.374], [4.425, 3.103, 7.643], [7.179, 9.641, 5.562], [0.771, 4.534, 8.456], [8.822, 2.155, 8.602], [4.677, 1.736, 8.481], [8.004, 4.36, 10.384], [8.435, 2.931, 7.235], [2.307, 8.709, 9.716], [7.559, 5.789, 12.556], [3.343, 6.19, 12.73], [3.161, 0.921, 10.955], [1.352, 7.004, 6.488], [7.817, 1.752, 6.251], [5.42, 7.312, 5.4], [9.778, 3.491, 6.535], [8.115, 8.697, 11.706], [3.579, 0.453, 6.044], [7.71, 3.192, 12.875], [2.006, 3.444, 6.425], [3.633, 8.532, 10.608], [9.753, 10.49, 5.893], [1.272, 7.04, 8.121], [3.274, 7.457, 11.742], [5.799, 8.831, 5.966], [3.948, 10.01, 11.191], [2.869, 7.014, 5.939], [3.03, 1.58, 12.432], [7.788, 0.97, 9.016], [6.238, 1.427, 8.805], [0.658, 9.84, 6.389], [9.258, 5.98, 8.637], [2.009, 0.063, 5.835], [0.585, 6.27, 10.538], [0.725, 9.852, 7.998], [8.066, 0.498, 10.504], [6.723, 3.948, 15.699], [3.978, 0.544, 7.622], [3.627, 3.347, 6.247], [0.567, 5.737, 12.063], [10.265, 9.411, 10.344], [5.976, 8.555, 7.559], [4.214, 4.76, 5.648], [7.401, 4.099, 7.758], [5.404, 7.523, 15.083], [2.622, 2.252, 15.012], [1.712, 0.648, 10.254], [8.273, 4.415, 12.002], [0.342, 6.002, 8.98], [9.843, 0.01, 14.073], [2.896, 7.0, 14.154], [1.119, 9.796, 9.554], [9.909, 4.616, 12.219], [4.566, 9.791, 5.484], [4.319, 6.324, 6.144], [9.633, 0.271, 12.502], [4.731, 5.487, 12.957], [6.18, 4.063, 21.945], [8.767, 2.31, 23.044], [3.517, 9.312, 23.036], [1.937, 4.038, 18.375], [8.769, 9.31, 23.041], [7.62, 0.564, 23.469], [4.771, 5.811, 21.46], [2.049, 5.812, 21.656], [0.933, 4.063, 21.947], [4.499, 5.903, 19.351], [3.706, 10.225, 17.51], [9.873, 9.272, 19.282], [8.766, 5.809, 23.043], [4.811, 4.066, 23.42], [3.416, 7.764, 19.243], [0.61, 3.972, 19.845], [-0.44, 7.565, 23.41], [8.699, 0.469, 19.438], [5.959, 9.074, 17.714], [0.933, 7.564, 21.94], [2.999, 5.668, 17.945], [7.619, 4.063, 23.471], [5.906, 0.631, 19.639], [-0.44, 4.059, 23.417], [8.28, 2.353, 17.708], [0.655, 0.636, 19.787], [9.793, 5.868, 16.043], [1.818, 7.406, 17.894], [0.508, 5.596, 17.862], [6.182, 7.558, 21.941], [9.283, 1.338, 14.875], [2.046, 2.315, 21.66], [-0.038, 4.203, 15.413], [1.005, 9.369, 17.946], [5.939, 4.023, 19.77], [10.022, 2.305, 21.461], [4.571, 2.336, 19.378], [7.301, 5.809, 21.65], [5.909, 7.608, 19.819], [4.767, 2.321, 21.46], [6.183, 0.563, 21.942], [2.046, 9.314, 21.648], [9.708, 5.757, 19.438], [4.809, 0.564, 23.408], [4.594, 9.454, 19.272], [2.043, 0.632, 18.226], [7.62, 7.556, 23.469], [8.576, 9.034, 17.719], [7.296, 2.315, 21.655], [2.37, 7.567, 23.467], [3.108, 2.474, 17.754], [3.517, 2.314, 23.046], [8.453, 5.813, 17.638], [0.931, 0.563, 21.942], [3.264, 7.853, 16.459], [2.37, 0.561, 23.467], [6.618, 0.493, 15.79], [10.019, 9.314, 21.456], [4.811, 7.563, 23.412], [7.225, 7.522, 18.221], [9.659, 2.234, 19.283], [2.369, 4.066, 23.477], [3.518, 5.814, 23.046], [7.109, 4.039, 17.992], [4.769, 9.309, 21.453], [8.618, 7.477, 19.68], [9.381, 9.029, 14.478], [5.604, 2.664, 17.65], [10.026, 5.808, 21.463], [4.989, 2.182, 14.239], [-0.44, 0.558, 23.415], [7.293, 9.31, 21.659], [0.672, 7.311, 16.076], [4.451, 3.236, 15.981], [3.315, 0.637, 19.765], [8.598, 4.051, 19.502], [5.913, 5.863, 17.918], [7.334, 0.41, 17.759], [3.382, 4.05, 19.759], [2.064, 5.219, 12.426], [4.968, 9.6, 15.837], [0.21, 6.994, 13.081], [6.338, 5.549, 14.313], [0.664, 7.461, 19.71], [0.614, 2.228, 17.665], [1.241, 8.404, 14.442], [0.94, -0.013, 14.499], [3.735, 10.306, 14.351], [8.602, 7.513, 13.23], [0.58, 2.29, 15.445], [7.21, 2.154, 14.592], [4.206, 5.252, 15.634]]}, "run_times": ["melt and quench of 2 cells with the learned potential PET-MAD, 64 runs (164 atoms): 2,241 to 4,167 s each on 4 vCPUs (AMD EPYC, Intel Xeon).", "r²SCAN relaxation, 127 runs (164 atoms): 98 to 1,196 s each on 16 vCPUs (AMD EPYC, Intel Xeon).", "HSE06 single point, 4 runs (164 atoms): 420 to 508 s each on 16 vCPUs (AMD EPYC)."]}